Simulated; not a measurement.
{"formula": "LaYPd2In4", "space_group": "Amm2", "property": "orbital make-up of the electronic states", "method": {"name": "r²SCAN, with Löwdin's projections of the states", "program": "our DFT code", "known_error": "In our tests on 61 crystals, our DFT code and VASP agreed within 0.05 eV on a centre and 1 point on a share nine times in ten, but another choice of orbitals often changes a share by 10 to 60% of itself, and typically moves a centre by 0.1 eV, or by 0.3 for an early metal's d and 0.7 for a metal's p."}, "notes": ["Our DFT code projects the states on free atoms' orbitals, made orthogonal by Löwdin's method, and our own script averages over energy, so counts and shares are approximate.", "A shell's centre is the mean energy of the middle 80% of its filled states, over all its element's atoms, and its marks are the means around their 10% and 90% points. Its count includes its share of the bonds, so a formally empty shell has one too.", "Energies are from the Fermi level, and states are counted down to −12 eV, or −17 for La 5d, Y 4d, In 5s and In 5p. A shell may have gaps between its marks, so its centre is a mean and needn't be a level. Weight in a distant band can pull a mark far out, and the centre too.", "Densities of states are of both spins, and are converged to about 5%, except beside narrow peaks and in dips. Those at the Fermi level are averaged over about 0.1 eV, so beside a steep edge they take in its tail.", "The rest of the states lies in shells that aren't named, such as most elements' outer s, or in no orbital, as between the atoms. Most metals' empty p shells aren't projected on, so their neighbours' counts and shares take in part of that weight.", "The d shells of La and Y are wide enough to take in part of the neighbours' states, so their weight in the filled states and at the Fermi level can be too high.", "The f shell of La is empty in the free atom, so its count is mixed in from other states, and its weight in the filled states and at the Fermi level depends much on the projection.", "These states are calculated without spin–orbit coupling, which would split In 5p."], "structure": {"cell": {"a": 7.476, "b": 4.601, "c": 10.672}, "sites": [["La", "2a", 0, 0, 0], ["Y", "2b", 0.5, 0, 0.1509], ["Pd", "2a", 0, 0, 0.2814], ["Pd", "2b", 0.5, 0, 0.8685], ["In", "4c", 0.2048, 0, 0.712], ["In", "4c", 0.3044, 0, 0.4345]], "relaxed_in": "r²SCAN", "starting_structure": "a calculated one from the Open Quantum Materials Database"}, "values": {"filled_shells": {"La 5d": {"electrons_per_atom": 2.2, "centre_eV": -2.31, "lower_mark_eV": -6.1, "upper_mark_eV": -0.2}, "La 4f": {"electrons_per_atom": 0.2, "centre_eV": -1.8, "lower_mark_eV": -4.2, "upper_mark_eV": -0.3}, "Y 4d": {"electrons_per_atom": 1.9, "centre_eV": -2.17, "lower_mark_eV": -6.0, "upper_mark_eV": -0.2}, "Pd 4d": {"electrons_per_atom": 9.3, "centre_eV": -3.28, "lower_mark_eV": -4.3, "upper_mark_eV": -2.2}, "In 5s": {"electrons_per_atom": 1.1, "centre_eV": -5.88, "lower_mark_eV": -7.9, "upper_mark_eV": -1.8}, "In 5p": {"electrons_per_atom": 2.1, "centre_eV": -2.61, "lower_mark_eV": -6.3, "upper_mark_eV": -0.4}}, "states_at_the_fermi_level_per_eV_per_atom": 0.58, "mean_states_per_eV_per_atom_in_ranges_from_the_fermi_level": {"−1.5 to 0 eV": 0.56, "−0.3 to 0 eV": 0.62, "0 to 0.3 eV": 0.41, "0 to 1.5 eV": 0.46}, "shares_at_the_fermi_level_percent": {"In 5p": 38, "La 5d": 22, "Y 4d": 21, "Pd 4d": 6, "In 5s": 5, "La 4f": 1, "the rest": 7}, "states_at_the_fermi_level_per_eV_per_atom_of_its_element": {"La 5d": 1.01, "La 4f": 0.06, "Y 4d": 0.99, "Pd 4d": 0.14, "In 5s": 0.055, "In 5p": 0.44}}, "ground_state": {"method": "r²SCAN", "program": "our DFT code", "energy_above_hull_meV_per_atom": 15, "magnetic_order": "none"}, "notes_on_the_results": {"notes": ["Within 1.5 eV of the Fermi level the density of states, per eV and atom and averaged over about 0.1 eV, is highest (0.67) at −0.10 eV. Within 1.5 eV of the Fermi level it is lowest (0.24) at +0.45 eV."]}, "run_times": {"this_property": ["Our DFT code, r²SCAN single point with density of states (8 atoms, 405 k-points, 2,304-point k-mesh for the density of states): 52 s on 16 vCPUs (AMD EPYC)."]}}